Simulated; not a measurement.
{"formula": "BaCO3", "space_group": "Pnma", "property": "relaxed structure and ground state", "method": {"name": "r²SCAN+rVV10", "program": "dft", "in_general": "The crystal is relaxed with density functional theory in a plane-wave PAW code, using r²SCAN+rVV10, with spin. That is r²SCAN, a meta-GGA functional, with the nonlocal rVV10 term for dispersion forces. DFT starts from a learned potential's guess (PET-MAD or PET-OMat) where that lies near the starting structure, and from the starting structure too where the guess goes far. A few collinear magnetic orders are tried wherever a moment survives, and the relaxation keeps the starting symmetry unless such an order lowers it. All this is at 0 K, for perfectly ordered crystals, without zero-point energy, spin–orbit coupling or a Hubbard U."}, "values": {"volume_Å3_per_atom": 14.91, "density_g_per_cm3": 4.4, "formation_energy_eV_per_atom": -2.495, "cohesive_energy_eV_per_atom": 6.19, "band_gap_eV": 4.93, "least_direct_gap_eV": 4.93, "magnetic_order": "none"}, "structure": {"cell": {"a": 6.274, "b": 5.322, "c": 8.931}, "sites": [["Ba", "4c", 0.2454, 0.25, 0.0837], ["C", "4c", 0.0861, 0.25, 0.744], ["O", "4c", 0.0933, 0.25, 0.5998], ["O", "8d", 0.0862, 0.0402, 0.8163]], "relaxed_in": "r²SCAN+rVV10", "starting_structure": "a measured one from the Crystallography Open Database", "before_relaxation": {"space_group": "Pnma", "cell": {"a": 6.434, "b": 5.315, "c": 8.904}, "sites": [["Ba", "4c", 0.2456, 0.25, 0.0836], ["C", "4c", 0.0783, 0.25, 0.7444], ["O", "4c", 0.0894, 0.25, 0.5989], ["O", "8d", 0.082, 0.0399, 0.8168]]}}, "measured": ["Measured at an unlisted temperature: a = 6.434 Å, b = 5.315 Å and c = 8.904 Å (Antao and Hassan, The Canadian Mineralogist, 2009; COD 9013804). The relaxed volume is 2.1% smaller. In the measured cell, the relaxed fractional coordinates put every atom within 0.05 Å of its measured place."], "notes_on_the_results": {"notes": ["Relaxed BaCO₃: space group Pnma, 20 atoms in the primitive cell, 14.91 Å³ per atom, 4.40 g/cm³", "Neighbours: Ba has 9 O at 2.73 to 2.85 Å. C has 3 O at 1.29 Å. O1 has 1 C at 1.29 Å and 3 Ba (1 at 2.73 and 2 at 2.85 Å). O2 has 1 C at 1.29 Å and 3 Ba (1 at 2.74, 1 at 2.80 and 1 at 2.82 Å).", "Formation energy: −2.495 eV per atom, from bcc Ba (space group Im-3m), graphite (space group P6_3/mmc) and O₂ molecules.", "Magnetism: no moments survive from a start with parallel spins.", "Band gap (r²SCAN+rVV10): 4.93 eV, direct, at Γ."]}, "run_times": {"this_calculation": ["r²SCAN+rVV10 single point, 2 runs (20 atoms): 12 s (36 k-points, spin-polarised) and 16 s (120 k-points) on 4 vCPUs (Intel Xeon 6975P-C).", "r²SCAN+rVV10 relaxation (20 atoms, 36 k-points, 7 steps): 30 s on 4 vCPUs (Intel Xeon Platinum 8488C).", "r²SCAN+rVV10 single point with band energies, 2 runs (20 atoms, 36 k-points): 6 s (bands at 4 k-points) and 25 s (bands at 72 k-points) on 4 vCPUs (Intel Xeon 6975P-C).", "Together these used 5.9 vCPU-minutes."]}}